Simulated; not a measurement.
{"material": "Mo₀.₅W₀.₅Te₂ on WSTe", "family": "stacked monolayers of transition-metal dichalcogenides", "design": {"first": "WSTe", "second": "Mo0.5W0.5Te2"}, "what": "The band offsets of one monolayer on another. The barrier for an electron is the second sheet's conduction edge less the first's, and for a hole the first's valence edge less the second's. Where a sheet's two faces are of different elements, the one named last faces the other sheet. A polar sheet's free structure may be given either way up. No sheet's stability was tested. Structures are Cartesian, in Å.", "method": "Each free sheet is relaxed in r²SCAN+rVV10 within its structure type, after a rough relaxation in PBEsol. Its band edges against the vacuum are HSE06's, with r²SCAN's shift by spin–orbit coupling. A slightly strained common cell, relaxed in r²SCAN+rVV10, adds the dipole that joining makes. It stands for a twisted or incommensurate stack, on which the spacing and binding depend. The sheets' mixing of states and screening of each other are left out, as are excitons, and an alloy is one ordered cell. All is in VASP, without spin polarisation.", "check_against_measurements": {"summary": "Five measured barriers for electrons, all between dichalcogenides of Mo, W or Pt, were missed by 0.07 eV on average, and the difference between two that share a sheet by 0.13 eV, against 0.29 for predicting no change. Three are differences of excitons' energies that neglect their binding, so are probably too small (Baranowski 2017, Catanzaro 2023, Zhao 2024), one is converted from a valence offset (Li 2021, with Goryca 2019's gaps), and the only one from tunnelling spectra was missed by 0.26 eV (Zhang 2025). No polar sheet, no sheet of Zr, Hf or Pd, and no gap or binding energy was checked.", "properties": {"barrier for electrons": {"bar": "missed, with only five measured junctions and four independent changes, where it asks for six of each (their error in a change was 0.13 eV, against 0.29 for predicting none)", "least_change_taken_as_resolved": "0.3 eV"}}, "failed": {"barrier for holes": "an error in a change of 1.12 eV, against a bar of 0.35 and 1.07 for predicting no change, mostly through three doubtful measurements among nine"}}, "warnings": ["The telluride alloy is in its prismatic form. Grown crystals with over about 8% of W are distorted semimetals instead (Rhodes et al., arXiv:1610.02480)."], "caution": "Some of these results are doubtful; see the notes after them.", "first": {"name": "WSTe", "formula": "WTeS", "structure_type": "trigonal prisms, like MoS₂", "edges_against_the_facing_vacuum_eV": {"r2SCAN": {"valence": -4.419, "conduction": -3.064}, "HSE06": {"valence": -4.64, "conduction": -2.903}, "HSE06_with_spin_orbit_shift": {"valence": -4.597, "conduction": -2.948}}, "edges_in_this_cell's_zone": ["0.06 Å⁻¹ from Γ", "K"], "gap_eV": 1.649, "least_direct_gap_eV": 1.746, "vacuum_rise_from_far_to_facing_side_eV": -1.481, "before_relaxing": {"symbols": ["S", "W", "Te"], "cell": [[3.1702, 0.0, 0.0], [-1.5851, 2.745474, 0.0], [0.0, 0.0, 17.635568]], "positions": [[0.0, 1.830316, 7.0], [0.0, 0.0, 8.583144], [0.0, 1.830316, 10.635568]]}, "relaxed": {"symbols": ["S", "W", "Te"], "cell": [[3.349885, 0.0, 0.0], [-1.674943, 2.901086, 0.0], [0.0, 0.0, 17.371237]], "positions": [[-0.0, 1.934057, 7.0], [-0.0, 0.0, 8.476005], [-0.0, 1.934057, 10.371237]]}}, "second": {"name": "Mo0.5W0.5Te2", "formula": "MoWTe4", "structure_type": "trigonal prisms, with the metals ordered in a 2×2 cell", "edges_against_the_facing_vacuum_eV": {"r2SCAN": {"valence": -4.936, "conduction": -3.776}, "HSE06": {"valence": -5.115, "conduction": -3.632}, "HSE06_with_spin_orbit_shift": {"valence": -4.917, "conduction": -3.631}}, "edges_in_this_cell's_zone": ["K", "K"], "gap_eV": 1.286, "least_direct_gap_eV": 1.286, "vacuum_rise_from_far_to_facing_side_eV": 0.0, "before_relaxing": {"symbols": ["Te", "Mo", "Te", "Te", "Mo", "Te", "Te", "W", "Te", "Te", "W", "Te"], "cell": [[7.1788, 0.0, 0.0], [-3.5894, 6.217023, 0.0], [0.0, 0.0, 17.58497]], "positions": [[0.0, 2.072341, 7.0], [0.0, 0.0, 8.792485], [0.0, 2.072341, 10.58497], [-1.7947, 5.180853, 7.0], [-1.7947, 3.108512, 8.792485], [-1.7947, 5.180853, 10.58497], [3.5894, 2.072341, 7.0], [3.5894, 0.0, 8.792485], [3.5894, 2.072341, 10.58497], [1.7947, 5.180853, 7.0], [1.7947, 3.108512, 8.792485], [1.7947, 5.180853, 10.58497]]}, "relaxed": {"symbols": ["Te", "Mo", "Te", "Te", "Mo", "Te", "Te", "W", "Te", "Te", "W", "Te"], "cell": [[7.086138, -5.8e-05, 0.0], [-3.543119, 6.136863, 0.0], [0.0, 0.0, 17.595592]], "positions": [[-0.000896, 2.045103, 7.0], [0.002971, 0.001715, 8.797796], [-0.000896, 2.045103, 10.595592], [-1.772456, 5.113535, 7.0], [-1.768588, 3.070147, 8.797796], [-1.772456, 5.113535, 10.595592], [3.544124, 2.046201, 7.002349], [-0.003405, 6.134897, 8.797796], [3.544124, 2.046201, 10.593243], [1.772564, 5.114632, 7.002349], [1.768154, 3.066465, 8.797796], [1.772564, 5.114632, 10.593243]]}}, "alignment": "type II, with electrons in Mo₀.₅W₀.₅Te₂ and holes in WSTe, 1.02 eV apart", "barriers_from_first_into_second_eV": {"electron": -0.626, "hole": 0.262}, "stack": {"principal_strains": [[0.0081, 0.0081], [-0.0079, -0.0079]], "spacing_A": 3.965, "rigid_binding_meV_per_A2": 17.68, "rise_of_second_sheet_by_the_dipole_eV": 0.058, "before_relaxing": {"symbols": ["S", "W", "Te", "S", "W", "Te", "S", "W", "Te", "S", "W", "Te", "S", "W", "Te", "S", "W", "Te", "S", "W", "Te", "S", "W", "Te", "S", "W", "Te", "S", "W", "Te", "S", "W", "Te", "S", "W", "Te", "S", "W", "Te", "Te", "Mo", "Te", "Te", "Mo", "Te", "Te", "W", "Te", "Te", "W", "Te", "Te", "Mo", "Te", "Te", "Mo", "Te", "Te", "W", "Te", "Te", "W", "Te", "Te", "Mo", "Te", "Te", "Mo", "Te", "Te", "W", "Te", "Te", "W", "Te"], "cell": [[12.17623, 0.0, 0.0], [-6.088116, 10.545025, 0.0], [0.0, 0.0, 24.548829]], "positions": [[-1.40495, 8.381943, 7.0], [-2.8099, 9.733869, 8.476005], [-1.40495, 8.381943, 10.371237], [1.873265, 7.570787, 7.0], [0.468316, 8.922714, 8.476005], [1.873265, 7.570787, 10.371237], [5.151481, 6.759632, 7.0], [3.746532, 8.111558, 8.476005], [5.151481, 6.759632, 10.371237], [8.429697, 5.948476, 7.0], [7.024748, 7.300402, 8.476005], [8.429697, 5.948476, 10.371237], [-0.468317, 5.13732, 7.0], [-1.873266, 6.489246, 8.476005], [-0.468317, 5.13732, 10.371237], [2.809899, 4.326164, 7.0], [1.404949, 5.678091, 8.476005], [2.809899, 4.326164, 10.371237], [6.088115, 3.515008, 7.0], [4.683165, 4.866935, 8.476005], [6.088115, 3.515008, 10.371237], [9.366331, 2.703853, 7.0], [7.961381, 4.055779, 8.476005], [9.366331, 2.703853, 10.371237], [0.468316, 1.892697, 7.0], [-0.936633, 3.244623, 8.476005], [0.468316, 1.892697, 10.371237], [3.746532, 1.081541, 7.0], [2.341583, 2.433467, 8.476005], [3.746532, 1.081541, 10.371237], [7.024748, 0.270385, 7.0], [5.619799, 1.622312, 8.476005], [7.024748, 0.270385, 10.371237], [4.214848, 10.004255, 7.0], [8.898015, 0.811156, 8.476005], [4.214848, 10.004255, 10.371237], [-4.683166, 9.193099, 7.0], [0.0, 0.0, 8.476005], [-4.683166, 9.193099, 10.371237], [5.384437, 1.927505, 17.548829], [6.394712, 3.685009, 15.751033], [5.384437, 1.927505, 13.953237], [-0.703678, 8.957521, 17.548829], [6.394711, 0.17, 15.751033], [-0.703678, 8.957521, 13.953237], [2.338144, 3.685008, 17.54648], [-2.730215, 8.957521, 15.751033], [2.338144, 3.685008, 13.955586], [2.338145, 0.17, 17.54648], [3.357902, 1.927504, 15.751033], [2.338145, 0.17, 13.955586], [-0.703678, 5.442513, 17.548829], [0.306596, 7.200017, 15.751033], [-0.703678, 5.442513, 13.953237], [-0.703678, 1.927504, 17.548829], [0.306596, 3.685009, 15.751033], [-0.703678, 1.927504, 13.953237], [8.426259, 7.200017, 17.54648], [9.446016, 1.927504, 15.751033], [8.426259, 7.200017, 13.955586], [8.42626, 3.685009, 17.54648], [-2.730214, 5.442513, 15.751033], [8.42626, 3.685009, 13.955586], [5.384437, 8.957522, 17.548829], [12.482827, 0.17, 15.751033], [5.384437, 8.957522, 13.953237], [5.384437, 5.442513, 17.548829], [6.394711, 7.200017, 15.751033], [5.384437, 5.442513, 13.953237], [8.426259, 0.17, 17.54648], [3.357901, 5.442513, 15.751033], [8.426259, 0.17, 13.955586], [2.338145, 7.200017, 17.54648], [3.357901, 8.957521, 15.751033], [2.338145, 7.200017, 13.955586]]}, "relaxed": {"symbols": ["S", "W", "Te", "S", "W", "Te", "S", "W", "Te", "S", "W", "Te", "S", "W", "Te", "S", "W", "Te", "S", "W", "Te", "S", "W", "Te", "S", "W", "Te", "S", "W", "Te", "S", "W", "Te", "S", "W", "Te", "S", "W", "Te", "Te", "Mo", "Te", "Te", "Mo", "Te", "Te", "W", "Te", "Te", "W", "Te", "Te", "Mo", "Te", "Te", "Mo", "Te", "Te", "W", "Te", "Te", "W", "Te", "Te", "Mo", "Te", "Te", "Mo", "Te", "Te", "W", "Te", "Te", "W", "Te"], "cell": [[12.17623, 0.0, 0.0], [-6.088116, 10.545025, 0.0], [0.0, 0.0, 24.934781]], "positions": [[-1.404881, 8.381117, 7.000338], [-2.81059, 9.734331, 8.46752], [-1.40734, 8.379949, 10.350451], [1.872225, 7.570974, 7.000144], [0.466858, 8.92334, 8.46629], [1.870375, 7.572422, 10.348067], [5.150953, 6.759695, 7.000895], [3.746595, 8.112148, 8.466845], [5.151338, 6.761388, 10.353394], [8.430151, 5.949042, 7.000636], [7.02531, 7.300561, 8.468084], [8.430549, 5.945261, 10.353189], [-0.467935, 5.138101, 7.0], [-1.873721, 6.488255, 8.465857], [-0.466732, 5.135385, 10.346873], [2.809341, 4.326493, 7.000386], [1.405518, 5.678502, 8.464834], [2.812171, 4.329379, 10.350268], [6.088199, 3.515092, 7.001666], [4.683659, 4.868074, 8.467635], [6.089093, 3.515694, 10.35687], [9.366483, 2.704342, 7.001189], [7.962241, 4.055386, 8.468331], [9.367455, 2.70159, 10.354677], [0.468712, 1.892796, 7.000709], [-0.936212, 3.243424, 8.46613], [0.470857, 1.892996, 10.352017], [3.747021, 1.081056, 7.001171], [2.341982, 2.434134, 8.466992], [3.746947, 1.083052, 10.35512], [7.024809, 0.269677, 7.000969], [5.619544, 1.62231, 8.468789], [7.021795, 0.270607, 10.355135], [4.214441, 10.004218, 7.001044], [8.897485, 0.810382, 8.468147], [4.213575, 10.004922, 10.354077], [-4.683082, 9.192772, 7.000828], [0.000102, -0.00015, 8.467534], [-4.683342, 9.192832, 10.354089], [5.385356, 1.927276, 17.934288], [6.393913, 3.684583, 16.125988], [5.386518, 1.926713, 14.313069], [-0.702754, 8.957649, 17.934315], [6.395328, 0.170625, 16.126168], [-0.699142, 8.959948, 14.318004], [2.337155, 3.685152, 17.931946], [-2.729637, 8.957811, 16.125781], [2.335674, 3.681996, 14.32128], [2.336983, 0.169936, 17.93187], [3.358605, 1.926671, 16.125343], [2.337544, 0.170223, 14.317717], [-0.702595, 5.442502, 17.934781], [0.306775, 7.200619, 16.127287], [-0.704135, 5.444423, 14.321698], [-0.702646, 1.927297, 17.934366], [0.305446, 3.684687, 16.126946], [-0.705739, 1.928286, 14.316415], [-3.751148, 7.199783, 17.93182], [9.445797, 1.928564, 16.125451], [-3.750924, 7.201651, 14.318813], [8.425309, 3.685289, 17.931767], [-2.730746, 5.442929, 16.126222], [8.422787, 3.686489, 14.31676], [5.385414, 8.957763, 17.934169], [0.305983, 0.169923, 16.125196], [5.385862, 8.956504, 14.315213], [5.385461, 5.442567, 17.934517], [6.394002, 7.199787, 16.125354], [5.385314, 5.439212, 14.315152], [8.425249, 0.170059, 17.931911], [3.358899, 5.440865, 16.126317], [8.426599, 0.171103, 14.317296], [2.337085, 7.199752, 17.932057], [3.359088, 8.957764, 16.126105], [2.339394, 7.197911, 14.322968]]}}, "notes_on_the_results": {"warnings": ["One barrier is too near zero for this method to settle the type of alignment."]}, "run_times": ["r²SCAN+rVV10 relaxation of a free sheet in VASP, on 10×10 k-points (3 atoms): 247 s on 16 vCPUs (Intel Xeon).", "r²SCAN and HSE06 bands of a free sheet in VASP, on 18×18 k-points (3 atoms): 421 s on 16 vCPUs (AMD EPYC).", "r²SCAN bands of a free sheet with spin–orbit coupling in VASP, on 36×36 k-points (3 atoms): 406 s on 16 vCPUs (Intel Xeon).", "r²SCAN+rVV10 relaxation of a free sheet in VASP, on 5×5 k-points (12 atoms): 1,898 s on 16 vCPUs (Intel Xeon).", "r²SCAN and HSE06 bands of a free sheet in VASP, on 6×6 k-points (12 atoms): 557 s on 60 vCPUs (Intel Xeon).", "r²SCAN bands of a free sheet with spin–orbit coupling in VASP, on 6×6 k-points (12 atoms): 683 s on 60 vCPUs (Intel Xeon).", "r²SCAN+rVV10 search for the stack's spacing in VASP, on 2×2 k-points (75 atoms): 2,829 s on 60 vCPUs (AMD EPYC).", "r²SCAN+rVV10 relaxation of the stack in VASP, on 2×2 k-points (75 atoms): 1,246 s on 60 vCPUs (AMD EPYC).", "r²SCAN+rVV10 energy and dipole of the stack in VASP, on 2×2 k-points (75 atoms): 792 s on 60 vCPUs (Intel Xeon).", "r²SCAN+rVV10 energy and dipole of the stack's lower sheet in VASP, on 2×2 k-points (39 atoms): 352 s on 60 vCPUs (Intel Xeon).", "r²SCAN+rVV10 energy and dipole of the stack's upper sheet in VASP, on 2×2 k-points (36 atoms): 423 s on 60 vCPUs (AMD EPYC)."]}